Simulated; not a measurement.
{"material": "amorphous Si₈₆Zr₁₄ oxynitride with 55% N", "family": "silicate glasses and oxynitrides", "design": {"base": "Si", "second": "Zr", "second_percent": 14, "third": null, "third_percent": 0, "fourth": null, "fourth_percent": 0, "nitrogen": 55}, "nominal_atomic_percent": {"N": 33.59, "O": 27.48, "Si": 33.48, "Zr": 5.45}, "method": "One cell of this glass, which learned potentials quenched from the melt and DFT then relaxed. One cell's values scatter about the glass's. Springs kept the hot anions from pairing. So fast a quench leaves more disorder than a real glass has, and the composition may really crystallise or unmix. VASP then calculated the cells in r²SCAN+rVV10 at one k-point, without spin. A cell counts as relaxed if no force is over 0.15 eV/Å. A learned potential proposes how the ions follow a strain or a field, and directions in which it slides are pinned. That can leave one cell's modulus a fifth too high. The moduli are Voigt's averages, an upper bound. Neighbours are counted within 1.32 times the cation's usual distance to its three nearest anions, and their means are over the cations. The mean bond length averages each kind of bond's median. The formation energy is from the elements' crystals and molecules, whose runs had their own cutoff and k-meshes, with no correction. The electrons' responses are plain r²SCAN's. The spectrum is of independent electrons on a finer mesh, with the empty bands raised by HSE06's shift. Tauc's line is fitted where α is 30,000 to 200,000 per cm, and no gap is given where it ends well below the cells' lowest transitions. The index is at 633 nm, from ε∞ in a finite field, with that spectrum's dispersion.", "check_against_measurements": {"summary": "Against measurements on dense films and bulk glasses of oxides and oxynitrides, this method's mean error, and its root-mean-square error in a change, were: density 1% low and 5% (45 cases); Young's modulus 18% low and 21% (29 cases); index 1% high and 3% (34 cases); dielectric constant κ 3% low and 37% (76 cases); Tauc gap 13% low and 23% (31 cases, and 1 with no value). Over amorphous materials of all sorts, they were 1% high and 2% for 50 bond lengths, and 1% high and 13% for 53 coordination numbers. No formation energy or thermal conductivity was compared.", "properties": {"density": {"bar": "met", "least_change_taken_as_resolved": "12%"}, "Young's modulus": {"bar": "missed, with an error in a change of 21% (23% among films), against a bar of 11% and 64% for predicting no change", "least_change_taken_as_resolved": "26%"}, "refractive index": {"bar": "missed, with an error in a change of 4.1% among films, against a bar of 3.5% and 19% for predicting no change", "least_change_taken_as_resolved": "7%"}, "dielectric constant κ": {"bar": "missed, with an error in a change of 37% (45% among films), against a bar of 15% and 90% for predicting no change", "least_change_taken_as_resolved": "57%"}, "Tauc gap": {"bar": "missed, with an error in a change of 23%, against a bar of 9% and 39% for predicting no change", "least_change_taken_as_resolved": "26%"}, "mean bond length": {"bar": "missed, with an error in a change of 2.7% among films, against a bar of 2% and 22% for predicting no change", "least_change_taken_as_resolved": "4%"}, "mean coordination number": {"bar": "missed, with an error in a change of 13% (15% among films), against a bar of 10% and 69% for predicting no change", "least_change_taken_as_resolved": "17%"}}}, "atoms_in_the_cell": {"N": 34, "O": 29, "Si": 35, "Zr": 5}, "density_g_per_cm3": 3.288, "youngs_modulus_gpa": 182.014, "mean_coordination": 4.175, "mean_bond_length_angstrom": 1.767, "formation_energy_ev_per_atom": -1.929, "bulk_modulus_gpa": 135.723, "shear_modulus_gpa": 71.295, "failures": [], "structure_from_the_learned_potential": {"cubic_cell_side_angstrom": 10.639, "positions_angstrom": {"N": [[4.375, 0.872, 8.018], [6.663, 9.651, 7.369], [3.717, 8.812, 3.344], [1.653, 3.558, 1.624], [0.882, 3.873, 9.398], [1.02, 6.02, 0.789], [0.666, 5.277, 3.706], [0.184, 6.545, 9.138], [9.01, 10.564, 1.522], [9.437, 10.527, 6.908], [2.862, 0.629, 5.573], [2.282, 8.164, 10.198], [8.145, 3.469, 5.578], [2.377, 3.865, 7.0], [6.525, 1.362, 1.121], [4.121, 9.034, 6.479], [6.318, 7.52, 5.23], [8.508, 5.201, 8.07], [6.54, 2.049, 3.937], [7.251, 9.078, 10.637], [9.36, 0.027, 9.476], [10.523, 3.993, 6.628], [8.786, 8.095, 8.391], [3.034, 6.131, 2.612], [7.527, 3.505, 10.317], [4.045, 6.156, 5.886], [10.009, 8.322, 0.352], [3.479, 5.396, 9.342], [6.655, 1.564, 6.445], [5.408, 7.49, 1.521], [6.134, 10.101, 2.422], [4.773, 2.728, 10.077], [10.233, 2.203, 0.429], [8.695, 8.601, 5.62]], "O": [[2.323, 1.94, 9.977], [4.893, 7.728, 9.516], [4.956, 4.892, 0.989], [2.132, 7.634, 5.046], [2.213, 10.091, 8.249], [0.993, 10.488, 0.16], [6.042, 4.684, 5.905], [8.853, 2.43, 8.048], [2.655, 7.265, 7.755], [7.129, 6.389, 10.235], [8.407, 5.965, 4.436], [0.149, 9.908, 4.323], [9.46, 4.845, 0.182], [5.497, 5.585, 3.491], [10.431, 6.657, 6.543], [2.487, 2.977, 4.129], [8.268, 8.133, 3.093], [6.01, 10.147, 4.899], [8.513, 3.609, 2.23], [3.658, 10.572, 10.414], [4.2, 1.234, 3.331], [5.833, 4.713, 8.863], [8.503, 0.386, 4.449], [1.292, 8.378, 2.714], [1.652, 0.976, 2.607], [6.712, 1.111, 9.177], [4.63, 2.896, 5.608], [10.569, 2.565, 3.717], [0.615, 1.67, 7.907]], "Si": [[6.105, 0.662, 7.752], [5.116, 8.826, 2.496], [0.978, 3.285, 7.755], [1.197, 2.846, 0.079], [5.754, 1.203, 2.696], [3.32, 10.52, 7.081], [3.807, 1.389, 9.62], [8.922, 3.406, 0.702], [2.54, 7.561, 3.371], [7.976, 7.481, 4.578], [8.865, 8.984, 9.867], [8.899, 3.766, 7.06], [9.512, 10.085, 5.284], [10.092, 0.52, 0.297], [7.036, 0.78, 4.978], [7.299, 10.4, 1.162], [0.231, 5.208, 10.123], [6.458, 3.043, 5.455], [4.637, 4.464, 10.091], [8.332, 9.188, 7.188], [1.347, 2.542, 3.017], [9.622, 6.619, 7.953], [6.184, 7.686, 10.561], [4.697, 5.995, 2.135], [5.777, 8.999, 6.018], [1.536, 5.227, 2.203], [3.36, 7.097, 9.267], [2.243, 9.859, 9.916], [0.744, 7.446, 10.509], [9.735, 1.045, 8.091], [3.264, 7.594, 6.3], [7.415, 4.989, 9.393], [5.536, 6.005, 5.064], [6.423, 2.233, 10.319], [3.6, 1.976, 4.756]], "Zr": [[4.165, 4.548, 7.226], [2.143, 10.25, 3.864], [1.128, 5.379, 5.725], [9.286, 4.123, 3.972], [9.897, 8.887, 2.352]]}}, "structure_relaxed_by_dft": {"cubic_cell_side_angstrom": 10.631, "positions_angstrom": {"N": [[4.374, 0.871, 8.019], [6.657, 9.646, 7.363], [3.723, 8.787, 3.366], [1.642, 3.557, 1.616], [0.877, 3.867, 9.381], [1.025, 6.015, 0.781], [0.661, 5.287, 3.699], [0.183, 6.549, 9.13], [9.003, 10.55, 1.522], [9.434, 10.517, 6.898], [2.849, 0.634, 5.573], [2.284, 8.155, 10.196], [8.131, 3.471, 5.586], [2.371, 3.899, 6.969], [6.522, 1.356, 1.133], [4.11, 9.032, 6.475], [6.308, 7.529, 5.208], [8.504, 5.2, 8.07], [6.536, 2.059, 3.94], [7.247, 9.069, 10.63], [9.363, 0.024, 9.465], [10.517, 3.987, 6.601], [8.779, 8.091, 8.379], [3.034, 6.116, 2.615], [7.515, 3.505, 10.323], [4.046, 6.158, 5.881], [10.004, 8.318, 0.348], [3.493, 5.385, 9.325], [6.648, 1.574, 6.451], [5.406, 7.477, 1.522], [6.133, 10.089, 2.433], [4.767, 2.713, 10.09], [10.216, 2.206, 0.432], [8.691, 8.601, 5.602]], "O": [[2.317, 1.934, 9.965], [4.888, 7.724, 9.506], [4.96, 4.872, 0.995], [2.117, 7.605, 5.056], [2.207, 10.083, 8.253], [0.992, 10.481, 0.171], [6.038, 4.687, 5.898], [8.86, 2.433, 8.039], [2.645, 7.259, 7.753], [7.118, 6.383, 10.219], [8.39, 5.96, 4.427], [0.17, 9.912, 4.325], [9.453, 4.843, 0.173], [5.494, 5.571, 3.49], [10.414, 6.642, 6.528], [2.494, 2.987, 4.116], [8.259, 8.133, 3.072], [6.004, 10.156, 4.904], [8.508, 3.62, 2.242], [3.658, 10.561, 10.424], [4.193, 1.245, 3.331], [5.836, 4.671, 8.842], [8.5, 0.39, 4.438], [1.302, 8.378, 2.712], [1.653, 0.98, 2.576], [6.713, 1.106, 9.183], [4.624, 2.899, 5.621], [10.567, 2.553, 3.723], [0.628, 1.672, 7.887]], "Si": [[6.105, 0.661, 7.754], [5.121, 8.807, 2.512], [0.98, 3.291, 7.734], [1.189, 2.841, 0.072], [5.75, 1.2, 2.704], [3.308, 10.518, 7.08], [3.802, 1.38, 9.619], [8.914, 3.408, 0.711], [2.537, 7.542, 3.381], [7.968, 7.481, 4.562], [8.862, 8.974, 9.857], [8.899, 3.772, 7.058], [9.515, 10.083, 5.274], [10.082, 0.523, 0.299], [7.037, 0.789, 4.982], [7.297, 10.381, 1.17], [0.233, 5.208, 10.106], [6.45, 3.044, 5.455], [4.635, 4.445, 10.09], [8.326, 9.18, 7.173], [1.35, 2.545, 3.006], [9.613, 6.618, 7.945], [6.177, 7.683, 10.556], [4.693, 5.985, 2.132], [5.767, 9.0, 6.013], [1.531, 5.224, 2.198], [3.353, 7.082, 9.266], [2.243, 9.847, 9.92], [0.744, 7.442, 10.502], [9.741, 1.042, 8.083], [3.26, 7.59, 6.303], [7.41, 4.982, 9.389], [5.533, 6.009, 5.057], [6.417, 2.226, 10.326], [3.587, 1.981, 4.768]], "Zr": [[4.174, 4.548, 7.22], [2.155, 10.253, 3.835], [1.136, 5.39, 5.717], [9.283, 4.109, 3.989], [9.895, 8.88, 2.347]]}}, "run_times": ["melt and quench on the learned potential PET-MAD-S 1.6 (with VASP's single points, to correct its pressure), 6 runs (95 to 103 atoms): 3,939 to 8,900 s each on 4 vCPUs (AMD EPYC).", "r²SCAN+rVV10 relaxation in VASP, 6 runs (95 to 103 atoms): 212 to 352 s each on 16 vCPUs (AMD EPYC, Intel Xeon).", "r²SCAN response to a field in VASP, 4 runs (95 to 103 atoms): 638 to 1,887 s each on 16 vCPUs (AMD EPYC, Intel Xeon).", "r²SCAN+rVV10 force constants in VASP, 4 runs (95 to 103 atoms): 475 to 745 s each on 16 vCPUs (AMD EPYC).", "r²SCAN+rVV10 elastic constants in VASP, 6 runs (95 to 103 atoms): 523 to 761 s each on 16 vCPUs (AMD EPYC, Intel Xeon).", "HSE06 levels in VASP, 4 runs (95 to 103 atoms): 123 to 251 s each on 16 vCPUs (AMD EPYC).", "r²SCAN optical spectrum in VASP, 4 runs (95 to 103 atoms): 387 to 745 s each on 16 vCPUs (AMD EPYC, Intel Xeon)."]}